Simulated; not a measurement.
{"formula": "Eu(BF4)Cl", "space_group": "Pmn2_1", "property": "refractive index and optical absorption", "method": {"name": "r²SCAN by independent particles, moved to HSE06's gap, without excitons, local fields, phonons or spin–orbit coupling", "program": "dft", "known_error": "We have no test on magnets, and in our tests on 54 other crystals with direct gaps over 1.2 eV, it missed the refractive index measured below the gap by 3% on average."}, "notes": ["In a magnet one shift for all transitions is crude, and those within an ion's own shell, which colour many such crystals, are missing. r²SCAN misplaces the f levels of Eu, so the transitions from or to them are unreliable.", "The onsets share the error of HSE06's gap. In our tests on three rock-salt chalcogenides of divalent europium, HSE06's gap was 1 to 1.5 eV narrower than the measured one, and we have no test on its other compounds.", "The remaining notes are on the crystal's structure and ground state.", "r²SCAN can make the volume of a compound of divalent Eu 5% too small.", "r²SCAN puts europium's filled 4f states too high, so the real gap may be much wider than r²SCAN's.", "r²SCAN can choose the wrong magnetic order, or give one to a crystal that really has none."], "caution": "The crystal's structure or ground state is in some doubt; see the notes after the results.", "structure": {"cell": {"a": 5.097, "b": 8.903, "c": 4.412}, "sites": [["Eu", "2a", 0, 0.1985, 0], ["B", "2a", 0, 0.6289, 0.0827], ["Cl", "2a", 0, 0.973, 0.4977], ["F", "2a", 0, 0.4821, 0.9767], ["F", "2a", 0, 0.6341, 0.3973], ["F", "4b", 0.2274, 0.7045, 0.9793]], "relaxed_in": "r²SCAN", "starting_structure": "a guess, made by putting other elements into another crystal's structure, and relaxing or resizing it with learned potentials"}, "values": {"refractive_index_at_long_wavelengths": 1.58, "electronic_permittivity": 2.49, "refractive_index_at_589_nm": 1.6, "refractive_index_at_589_nm_by_polarisation": {"along a": 1.6, "along b": 1.59, "along c": 1.59}, "birefringence_at_long_wavelengths": 0.015, "birefringence_at_589_nm": 0.016, "abbe_number": 50, "onset_of_direct_absorption_at_1_per_μm_eV": 4.9, "onset_above_band_gap_eV": 0.08, "onset_of_direct_absorption_at_10_per_μm_eV": 5.21, "direct_absorption_at_589_nm_per_μm": 0, "efficiency_of_an_ideal_solar_cell_0.5_μm_thick_by_direct_absorption_percent": 0.0}, "ground_state": {"method": "r²SCAN", "program": "dft", "energy_above_hull_meV_per_atom": 0, "magnetic_order": "ferromagnetic", "kind_of_order_is_decided_in_this_method": false}, "notes_on_the_results": {"notes": ["Every transition is moved up by 2.28 eV, which makes the least direct gap 4.85 eV, as in HSE06. The band gap in HSE06 is 4.82 eV, and without phonons nothing is absorbed between the two.", "The transition across r²SCAN's least direct gap, at Γ, is weak: its Kane energy 2|p|²/m is 0.10 eV, as a mean over polarisations (0.07 along a, 0.09 along b and 0.15 along c). Several states lie at each end, and the Kane energy is summed over those at one end. No transition at that point up to 3.0 eV higher has a mean Kane energy of 1 eV.", "The polarisations' onsets lie close together: their spread, from where one reaches 1 per μm to where all do, is 0.07 eV.", "Up to 12 eV, the mean ε₂, smoothed by 0.1 eV, has 6 peaks, of which the lowest in energy and the most prominent are 1.2 at 5.5 eV, 1.1 at 6.0 eV, 2.9 at 10.7 eV and 3.2 at 11.2 eV.", "The remaining notes are on the crystal's structure and ground state.", "The magnetic order is undecided, since the lowest states are too close to rank with confidence.", "The gap depends on the order: in r²SCAN and on the same k-points, another state, with opposed spins and no net moment, has a gap that is 0.07 eV wider."]}, "run_times": {"this_property": ["HSE06 single point (14 atoms, 32 k-points, spin-polarised): 34 s on 16 vCPUs (Intel Xeon).", "r²SCAN single point with independent-particle optics (14 atoms, 320 k-points, 160-point k-mesh for the optics, 129 bands, k·p interpolation between the k-points, spin-polarised): 84 s on 16 vCPUs (Intel Xeon).", "r²SCAN single point with independent-particle optics (14 atoms, 320 k-points, 1 k-point for the optics, 47 empty bands, spin-polarised): 1.8 min on 16 vCPUs (Intel Xeon).", "Together these used 60 vCPU-minutes."]}}